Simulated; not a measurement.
{"material": "amorphous Ti₈₆La₁₄ oxide", "nominal_atomic_percent": {"La": 4.78, "O": 65.87, "Ti": 29.35}, "how_its_cells_were_made": "The learned potential PET-MAD-S 1.6 cooled 6 melts of about 99 atoms (starting temperature 2800 to 3200 K) at 62 to 71 K/ps, with its pressure corrected to DFT's, to 45% of their starting temperature, and then to 300 K in a few ps. VASP, in r²SCAN+rVV10 without spin, then relaxed each glass's atoms and volume at 0 K. Springs kept the hot anions from pairing. So fast a quench leaves more disorder than a real glass has, and the composition may really crystallise or unmix.", "cell": "Number 4 of 6. One cell's values scatter about the glass's.", "atoms_in_the_cell": {"La": 4, "O": 64, "Ti": 29}, "structure": {"method": "A learned potential's quench, last relaxed in r²SCAN+rVV10 by our DFT code.", "cubic_cell_side_angstrom": 10.397, "positions_angstrom": {"La": [[7.95, 3.6, 8.23], [9.26, 0.1, 2.68], [4.36, 2.06, 6.49], [2.0, 2.59, 2.85]], "O": [[0.35, 2.83, 8.81], [6.41, 3.81, 1.94], [9.76, 10.21, 5.67], [6.84, 0.77, 1.82], [9.97, 0.35, 0.07], [3.09, 7.98, 6.89], [6.5, 0.9, 7.05], [7.19, 6.49, 2.03], [8.6, 2.41, 3.02], [6.02, 9.04, 2.77], [4.9, 5.29, 3.09], [3.67, 3.51, 4.46], [6.74, 6.92, 4.5], [2.27, 0.86, 0.93], [9.13, 5.32, 9.44], [0.83, 1.03, 3.94], [3.04, 0.1, 6.09], [2.25, 0.93, 8.88], [8.72, 10.29, 8.04], [0.93, 5.47, 0.31], [5.34, 8.25, 7.99], [2.66, 8.94, 9.84], [6.33, 5.04, 9.9], [7.62, 7.98, 8.84], [7.58, 8.98, 6.37], [5.33, 1.54, 4.32], [7.03, 5.75, 7.3], [8.64, 2.41, 6.03], [5.68, 7.44, 0.28], [0.53, 2.85, 1.05], [8.42, 2.97, 0.08], [3.14, 7.3, 4.15], [5.64, 2.26, 10.08], [7.52, 0.23, 4.42], [1.47, 9.01, 4.79], [1.51, 2.19, 6.31], [0.12, 3.86, 4.46], [2.67, 7.54, 1.72], [1.04, 9.67, 7.38], [1.63, 6.05, 8.3], [9.25, 5.11, 2.12], [4.5, 0.25, 8.51], [8.55, 5.34, 4.83], [8.25, 8.86, 1.04], [10.14, 4.68, 7.06], [0.94, 9.19, 2.15], [5.2, 9.22, 5.18], [0.13, 6.7, 3.8], [3.09, 3.99, 7.64], [4.59, 5.72, 5.83], [4.39, 2.11, 2.17], [9.97, 7.14, 6.65], [3.43, 9.9, 3.17], [5.6, 3.49, 7.84], [10.07, 8.16, 9.0], [8.59, 8.35, 3.64], [4.03, 5.15, 0.57], [6.58, 3.8, 4.82], [4.4, 5.94, 8.52], [3.28, 2.94, 9.94], [4.58, 10.12, 0.92], [6.91, 10.13, 9.8], [1.97, 5.42, 5.69], [2.24, 5.05, 2.78]], "Ti": [[1.16, 0.43, 5.61], [4.56, 4.11, 9.2], [5.06, 0.35, 2.92], [6.94, 8.78, 4.62], [8.47, 6.55, 3.31], [8.82, 9.39, 9.77], [3.49, 5.43, 4.23], [1.43, 7.91, 3.37], [8.05, 0.64, 6.09], [6.36, 9.03, 0.96], [6.22, 6.84, 8.81], [3.95, 1.24, 10.09], [2.45, 5.82, 1.15], [10.26, 6.35, 8.4], [3.14, 6.11, 7.23], [5.84, 5.61, 1.26], [8.67, 3.39, 4.43], [9.79, 4.37, 0.64], [2.71, 9.42, 1.29], [1.29, 3.57, 7.43], [9.8, 8.94, 7.1], [6.49, 9.64, 8.05], [0.88, 1.57, 10.09], [3.46, 8.85, 5.21], [6.44, 5.51, 5.61], [2.82, 9.62, 8.2], [6.93, 2.35, 0.94], [5.26, 3.24, 3.42], [0.14, 5.47, 5.32]]}}, "density": {"method": "The volume that VASP's r²SCAN+rVV10 gave after the learned potential's quench.", "known_error": "It was 4% from the measured density (root mean square) in 45 oxide glasses and dense films.", "g_per_cm3": 4.38}, "thermal_conductivity": {"method": "Calculated by the harmonic theory of Allen and Feldman, in r²SCAN+rVV10 without spin, by our plane-wave PAW DFT code. That relaxed the cell's atoms again at its volume, to 0.003 eV/Å, and found its force constants by perturbation theory, at 500 eV and Γ. They were interpolated to 4×4×4 wavevectors, with the long-ranged forces of the Born charges. A mode's diffusivity sums its couplings to the others by the heat flux, and we gave that sum's delta function a Gaussian's standard deviation of 1.2 meV, which is four spacings of the lower half of the modes. The modes have Bose–Einstein statistics, and the structure is frozen at every temperature. Anharmonicity, the long free paths of sound waves, any electrons' heat and a film's interfaces are left out.", "known_error": "It usually reads low, and it failed its check on films. For about 55 bulk oxide glasses at room temperature, it gave a median 0.8 of the measured value, and 0.65 to 1.1 for eight in ten. About a quarter of those were measured as diffusivities, which we multiplied by our own heat capacities. For 19 oxide and nitride films the median was 0.8 too, but that range was 0.5 to 1.6, and it predicted the changes between one laboratory's films no better than assuming none. In–Zn and In–Ga–Zn oxides read 0.45 to 0.75, and no oxide of Hf or Zr could be checked. Other temperatures are nearly unchecked, and the cold values can be much lower still, as Si₃N₄'s was at 100 K.", "cautions": ["Some of these results are doubtful; see the notes after them."], "at_300_k_w_per_m_k": 1.1, "along_x_y_and_z_at_300_k_w_per_m_k": [1.02, 1.2, 1.09], "by_temperature_w_per_m_k": {"100 K": 0.494, "150 K": 0.724, "200 K": 0.894, "250 K": 1.02, "300 K": 1.1, "400 K": 1.21, "500 K": 1.28, "600 K": 1.31}, "notes_on_the_results": {"cautions": ["In this cell, some interpolated modes away from Γ are imaginary, and are left out.", "In this cell, halving or doubling the Gaussian changes the value at 100 K by 12%."]}}, "dielectric_response": {"method": "Perturbation theory in r²SCAN+rVV10 by our DFT code, on a shifted 2×2×2 mesh, with the ions' part from the harmonic modes at Γ. One soft mode can dominate that part in a cell.", "known_error": "These weren't themselves checked against measurements. In 356 oxide cells both constants were a median 2% above those of a method in VASP, whose static constant erred by about 25% against measured oxides. That one was 1.6 to 1.8 times too high for five of nine films with much La or Zr, and only 0.4 to 0.6 of the four highest measured constants, those of Nb₂O₅, SrTa₂O₆, LaLuO₃ and a bismuth borate.", "electronic_dielectric_constant": 5.43, "static_dielectric_constant": 32.5, "mean_born_charges_e": {"La": 4.65, "O": -2.64, "Ti": 5.19}}, "run_times": ["r²SCAN+rVV10 relaxation, perturbation theory with a field and Allen–Feldman sums in our DFT code (97 atoms): 528 s on 16 vCPUs (AMD EPYC)."]}